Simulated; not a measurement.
{"formula": "LiAuF6", "space_group": "R-3", "property": "spin–orbit splittings at the band edges", "method": {"name": "r²SCAN with spin–orbit coupling", "program": "dft", "known_error": "In our tests on 11 semiconductors with no atom heavier than tellurium, r²SCAN's split-off energies were typically 5% under the measured ones (in Carrier and Wei, arXiv:cond-mat/0403409), while its gaps are usually too narrow, and its spin splittings have had only one test against measurement (Sakano et al., arXiv:1205.3005)."}, "notes": ["The bands, and so the gap, were made self-consistent with spin–orbit coupling, with no atom moved.", "The crystal has an inversion, which with time reversal keeps every level twofold, so no band's spins are split.", "Coordinates of k are in the reciprocal axes of the conventional cell.", "The remaining notes are on the crystal's structure and ground state.", "In our tests on compounds of Rh, Ir, Pd, Pt or Au with oxygen or a halogen, the gap in r²SCAN was typically 30 to 50% narrower than HSE06's, which may itself be too wide."], "structure": {"cell": {"a": 4.961, "c": 13.644}, "sites": [["Li", "3a", 0, 0, 0], ["Au", "3b", 0, 0, 0.5], ["F", "18f", 0.0125, 0.3615, 0.248]], "relaxed_in": "r²SCAN", "starting_structure": "a calculated one from the Materials Project"}, "values": {"r²SCAN_gap_without_the_coupling_eV": 2.64, "r²SCAN_gap_with_the_coupling_eV": 2.63, "valence_top_at": "zone-boundary point k = (0, 0.5, 1)", "conduction_bottom_at": "near k = (0.4, −0.21, 0.92)", "valence_spin_splitting_meV": 0, "valence_spin_splitting_coefficient_α_eV_Å": 0, "conduction_spin_splitting_meV": 0, "conduction_spin_splitting_coefficient_α_eV_Å": 0}, "ground_state": {"method": "r²SCAN", "program": "dft", "energy_above_hull_meV_per_atom": 0, "magnetic_order": "none"}, "notes_on_the_results": {"notes": ["Without the coupling, neither edge is a threefold level that lies clear of the other bands, so no split-off energy is given."]}, "run_times": {"this_property": ["r²SCAN+SOC single point with band energies (8 atoms, 98 k-points, with a search for the band edges over many further k-points): 6 s on 16 vCPUs (AMD EPYC)."]}}